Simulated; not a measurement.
{"material": "monolayer ZrS₃ on Pd(100)", "family": "contacts to monolayer semiconductors", "design": {"channel": "ZrS3", "contact": "Pd", "face": "(100)"}, "system": "monolayer ZrS₃ on Pd(100)", "channel": "ZrS₃", "contact": "Pd", "contact_structure": "fcc", "contact_face": "(100)", "method": "One unstrained sheet on a slab of the contact, relaxed in r²SCAN+rVV10 by our DFT code, with 0.1 eV of Gaussian smearing, from a structure that the learned potential PET-MAD had chosen and relaxed. The free sheet's HSE06 band edges, with spin–orbit shifts from r²SCAN in VASP, are placed by the electrostatic potential at the sheet's innermost atoms. The values are the cells' weighted mean.", "check_against_measurements": {"summary": "Against published spectra of 18 monolayers on clean conductors (such as those of Bruix et al.), hole barriers were 0.20 eV off (root mean square, and 0.64 at worst), and the change from one channel to another 0.13 eV off, while three monolayer transistors' electron barriers (Xing et al. and Liu et al.) were 0.16 to 0.63 eV under the calculated ones. The change from one contact to another is much less sure: in those spectra it was 0.23 eV off, no better than predicting no change (0.20), and in devices, mostly of thicker flakes that were calculated as one sheet, it was 0.34 eV off against 0.42, a gain that rests on one laboratory's series, with only 5 of 14 large calculated changes measured at half their size or more. One more measured contact gave no result, as its relaxation didn't settle. A later comparison, with one spectrum each of MoSSe, WSSe, PtTe₂, phosphorene, arsenene and PbI₂ (such as that of Sakano et al.), was worse: their hole barriers were 0.38 eV off (0.73 for phosphorene), and a change of channel 0.41 eV, against 0.73 for predicting none. Beyond those, only the dichalcogenides of Mo and W, PtSe₂, InSe and GaSe were compared. The other properties, the metallic compounds and most of the other contacts weren't.", "properties": {"electron barrier": {"bar": "missed, with an error of 0.23 eV in a change of contact in spectra, against 0.20 for predicting no change, though it met the bar in devices and, over all the spectra, for a change of channel", "least_change_taken_as_resolved": "0.45 eV"}, "hole barrier": {"bar": "missed, with an error of 0.23 eV in a change of contact in spectra, against 0.20 for predicting no change, though it met the bar in devices and, over all the spectra, for a change of channel", "least_change_taken_as_resolved": "0.45 eV"}}, "failed": {"a barrier's change between two contacts, against spectra": "an error in a change of 0.23 eV, against a bar of 0.40 and 0.20 for predicting no change, though it beat that against devices"}}, "limits": "This is an ideal, clean and static contact to an undoped sheet, unlike a metal that is evaporated straight onto one. The free sheet's edges are moved rigidly, which leaves out the contact's screening of the gap and the mixing of their states. Barriers read from transistors can be far lower. Only pure Fe, Co and Ni have spin, and no charge density wave is looked for, though a contact's free top layer can relax into one. The sheet can shift one thin slab's work function by up to about 0.3 eV.", "caution": "Some of these results are doubtful; see the notes after them.", "definitions": "The electron barrier is the sheet's conduction edge less the Fermi level, and the hole barrier the Fermi level less its valence edge. The spacing is between the two facing planes of atoms. The work of separation parts the two without letting either relax.", "free_sheet": {"structure": "ZrSe₃ type", "lattice_A": [3.635, 5.155], "ionisation_energy_eV": 6.634, "electron_affinity_eV": 4.61}, "values": {"electron_barrier_eV": 0.521, "hole_barrier_eV": 1.503, "work_function_of_slab_underside_eV": 5.172, "vacuum_level_change_on_adding_sheet_eV": -0.014, "rigid_work_of_separation_J_per_m2": 2.334, "spacing_between_outer_planes_A": 1.948}, "cells": [{"contact_thickness": "5 planes", "contact_strains": [0.0257, -0.0339], "area_A2": 112.42, "weight": 0.5, "values": {"electron_barrier_eV": 0.52, "hole_barrier_eV": 1.504, "work_function_of_slab_underside_eV": 5.172, "vacuum_level_change_on_adding_sheet_eV": -0.015, "rigid_work_of_separation_J_per_m2": 2.313, "spacing_between_outer_planes_A": 1.95}, "largest_force_eV_per_A": 0.03, "structure_from_learned_potential": {"cell_A": [[3.635, 5.155, 0.0], [-14.539, 10.31, 0.0], [0.0, 0.0, 29.893]], "symbols": ["Zr", "Zr", "S", "S", "S", "S", "S", "S", "Zr", "Zr", "S", "S", "S", "S", "S", "S", "Zr", "Zr", "S", "S", "S", "S", "S", "S", "Zr", "Zr", "S", "S", "S", "S", "S", "S", "Zr", "Zr", "S", "S", "S", "S", "S", "S", "Zr", "Zr", "S", "S", "S", "S", "S", "S", "Pd", "Pd", "Pd", "Pd", "Pd", "Pd", "Pd", "Pd", "Pd", "Pd", "Pd", "Pd", "Pd", "Pd", "Pd", "Pd", "Pd", "Pd", "Pd", "Pd", "Pd", "Pd", "Pd", "Pd", "Pd", "Pd", "Pd", "Pd", "Pd", "Pd", "Pd", "Pd", "Pd", "Pd", "Pd", "Pd", "Pd", "Pd", "Pd", "Pd", "Pd", "Pd", "Pd", "Pd", "Pd", "Pd", "Pd", "Pd", "Pd", "Pd", "Pd", "Pd", "Pd", "Pd", "Pd", "Pd", "Pd", "Pd", "Pd", "Pd", "Pd", "Pd", "Pd", "Pd", "Pd", "Pd", "Pd", "Pd", "Pd", "Pd", "Pd", "Pd", "Pd", "Pd", "Pd"], "positions_A": [[-11.041, 15.921, 21.035], [-9.158, 18.323, 18.216], [-11.002, 17.06, 16.793], [-9.28, 17.004, 22.645], [-10.823, 19.676, 16.718], [-9.225, 20.058, 22.572], [-11.031, 18.496, 20.003], [-9.169, 21.066, 19.095], [-7.357, 10.81, 21.351], [-5.546, 13.397, 18.482], [-7.269, 12.03, 16.904], [-5.502, 11.834, 22.893], [-7.259, 14.657, 16.913], [-5.611, 14.947, 22.845], [-7.384, 13.364, 20.306], [-5.478, 15.919, 19.42], [-7.399, 15.94, 21.202], [-5.48, 18.406, 18.334], [-7.257, 16.896, 17.019], [-5.617, 17.016, 22.805], [-7.305, 19.412, 16.778], [-5.637, 20.091, 22.713], [-7.385, 18.459, 20.147], [-5.539, 20.988, 19.271], [-3.667, 10.826, 21.304], [-1.892, 13.492, 18.576], [-3.671, 12.323, 17.065], [-1.77, 11.817, 22.782], [-3.693, 14.571, 16.995], [-1.858, 14.919, 22.864], [-3.738, 13.407, 20.397], [-1.911, 16.006, 19.491], [-0.074, 5.629, 20.937], [1.713, 8.227, 18.06], [-0.116, 7.05, 16.433], [1.684, 6.663, 22.563], [-0.201, 9.71, 16.81], [1.81, 9.722, 22.563], [-0.033, 8.232, 20.018], [1.717, 10.843, 19.085], [-0.02, 10.81, 21.089], [1.732, 13.482, 18.233], [-0.256, 12.536, 16.767], [1.824, 11.792, 22.616], [-0.163, 14.872, 17.129], [1.859, 14.904, 22.734], [0.04, 13.42, 20.266], [1.723, 16.038, 19.362], [0.961, 5.54, 14.927], [0.503, 2.8, 14.96], [-0.01, 0.074, 14.881], [-1.729, 5.814, 14.901], [-2.153, 3.111, 14.965], [-3.865, 8.921, 14.975], [-4.383, 6.12, 14.896], [-4.836, 3.399, 15.041], [-6.521, 9.301, 14.847], [-7.018, 6.538, 14.875], [-8.706, 12.34, 14.965], [-9.22, 9.588, 14.975], [-9.655, 6.856, 14.903], [-11.36, 12.7, 14.999], [-11.914, 9.923, 14.859], [-1.09, 1.546, 12.912], [2.06, 3.952, 12.912], [-12.964, 11.512, 12.912], [-0.121, 7.045, 12.912], [-0.606, 4.296, 12.912], [-5.937, 4.983, 12.912], [-2.787, 7.388, 12.912], [-3.271, 4.639, 12.912], [-4.967, 10.481, 12.912], [-5.452, 7.732, 12.912], [-10.783, 8.42, 12.912], [-7.633, 10.825, 12.912], [-8.117, 8.076, 12.912], [-9.814, 13.918, 12.912], [-10.298, 11.169, 12.912], [0.485, 2.749, 10.932], [0.0, 0.0, 10.932], [-11.389, 12.715, 10.932], [-2.181, 3.093, 10.932], [0.969, 5.498, 10.932], [-4.362, 6.186, 10.932], [-4.846, 3.436, 10.932], [-1.696, 5.842, 10.932], [-7.027, 6.529, 10.932], [-3.877, 8.935, 10.932], [-9.208, 9.622, 10.932], [-9.692, 6.873, 10.932], [-6.542, 9.279, 10.932], [-11.873, 9.966, 10.932], [-8.723, 12.372, 10.932], [2.06, 3.952, 8.955], [-12.964, 11.512, 8.955], [-9.814, 13.918, 8.955], [-0.606, 4.296, 8.955], [-1.09, 1.546, 8.955], [-2.787, 7.388, 8.955], [-3.271, 4.639, 8.955], [-0.121, 7.045, 8.955], [-5.452, 7.732, 8.955], [-5.937, 4.983, 8.955], [-7.633, 10.825, 8.955], [-8.117, 8.076, 8.955], [-4.967, 10.481, 8.955], [-10.298, 11.169, 8.955], [-10.783, 8.42, 8.955], [0.0, 0.0, 7.0], [-11.389, 12.715, 7.0], [-11.873, 9.966, 7.0], [0.969, 5.498, 7.0], [0.485, 2.749, 7.0], [-4.846, 3.436, 7.0], [-1.696, 5.842, 7.0], [-2.181, 3.093, 7.0], [-3.877, 8.935, 7.0], [-4.362, 6.186, 7.0], [-9.692, 6.873, 7.0], [-6.542, 9.279, 7.0], [-7.027, 6.529, 7.0], [-8.723, 12.372, 7.0], [-9.208, 9.622, 7.0]]}, "structure_after_dft": {"cell_A": [[3.635, 5.155, 0.0], [-14.539, 10.31, 0.0], [0.0, 0.0, 29.893]], "symbols": ["Zr", "Zr", "S", "S", "S", "S", "S", "S", "Zr", "Zr", "S", "S", "S", "S", "S", "S", "Zr", "Zr", "S", "S", "S", "S", "S", "S", "Zr", "Zr", "S", "S", "S", "S", "S", "S", "Zr", "Zr", "S", "S", "S", "S", "S", "S", "Zr", "Zr", "S", "S", "S", "S", "S", "S", "Pd", "Pd", "Pd", "Pd", "Pd", "Pd", "Pd", "Pd", "Pd", "Pd", "Pd", "Pd", "Pd", "Pd", "Pd", "Pd", "Pd", "Pd", "Pd", "Pd", "Pd", "Pd", "Pd", "Pd", "Pd", "Pd", "Pd", "Pd", "Pd", "Pd", "Pd", "Pd", "Pd", "Pd", "Pd", "Pd", "Pd", "Pd", "Pd", "Pd", "Pd", "Pd", "Pd", "Pd", "Pd", "Pd", "Pd", "Pd", "Pd", "Pd", "Pd", "Pd", "Pd", "Pd", "Pd", "Pd", "Pd", "Pd", "Pd", "Pd", "Pd", "Pd", "Pd", "Pd", "Pd", "Pd", "Pd", "Pd", "Pd", "Pd", "Pd", "Pd", "Pd", "Pd", "Pd"], "positions_A": [[-11.006, 15.958, 21.066], [-9.142, 18.382, 18.316], [-10.937, 17.084, 16.821], [-9.229, 17.036, 22.667], [-10.793, 19.623, 16.755], [-9.197, 20.082, 22.59], [-11.028, 18.518, 20.08], [-9.155, 21.086, 19.143], [-7.322, 10.838, 21.277], [-5.557, 13.443, 18.399], [-7.269, 12.055, 16.923], [-5.453, 11.853, 22.816], [-7.255, 14.827, 16.911], [-5.548, 14.958, 22.803], [-7.348, 13.407, 20.291], [-5.477, 15.97, 19.384], [-7.35, 15.978, 21.203], [-5.447, 18.486, 18.3], [-7.263, 17.042, 17.014], [-5.545, 17.033, 22.793], [-7.316, 19.566, 16.898], [-5.588, 20.119, 22.718], [-7.324, 18.514, 20.195], [-5.497, 21.043, 19.301], [-3.643, 10.845, 21.201], [-1.85, 13.521, 18.52], [-3.657, 12.368, 17.031], [-1.767, 11.858, 22.697], [-3.68, 14.62, 16.981], [-1.824, 14.935, 22.777], [-3.718, 13.432, 20.324], [-1.891, 16.042, 19.418], [-0.062, 5.658, 20.97], [1.736, 8.203, 18.09], [-0.152, 7.029, 16.466], [1.703, 6.691, 22.594], [-0.059, 9.674, 16.781], [1.811, 9.765, 22.577], [-0.022, 8.247, 20.046], [1.761, 10.844, 19.091], [-0.002, 10.829, 21.048], [1.81, 13.484, 18.177], [-0.224, 12.536, 16.724], [1.81, 11.839, 22.6], [-0.1, 14.894, 17.096], [1.859, 14.941, 22.681], [0.069, 13.435, 20.215], [1.781, 16.049, 19.285], [0.965, 5.538, 14.905], [0.493, 2.799, 14.914], [-0.008, 0.056, 14.872], [-1.719, 5.82, 14.882], [-2.172, 3.114, 15.008], [-3.877, 8.909, 14.939], [-4.381, 6.104, 14.877], [-4.85, 3.392, 15.021], [-6.53, 9.297, 14.835], [-7.025, 6.518, 14.87], [-8.714, 12.349, 14.978], [-9.224, 9.587, 14.979], [-9.661, 6.872, 14.904], [-11.362, 12.724, 14.914], [-11.923, 9.915, 14.848], [-1.09, 1.546, 12.9], [2.06, 3.952, 12.9], [-12.964, 11.512, 12.9], [-0.121, 7.045, 12.9], [-0.606, 4.296, 12.9], [-5.937, 4.983, 12.9], [-2.787, 7.388, 12.9], [-3.271, 4.639, 12.9], [-4.967, 10.481, 12.9], [-5.452, 7.732, 12.9], [-10.783, 8.42, 12.9], [-7.633, 10.825, 12.9], [-8.117, 8.076, 12.9], [-9.814, 13.918, 12.9], [-10.298, 11.169, 12.9], [0.485, 2.749, 10.937], [0.0, 0.0, 10.937], [-11.389, 12.715, 10.937], [-2.181, 3.093, 10.937], [0.969, 5.498, 10.937], [-4.362, 6.186, 10.937], [-4.846, 3.436, 10.937], [-1.696, 5.842, 10.937], [-7.027, 6.529, 10.937], [-3.877, 8.935, 10.937], [-9.208, 9.622, 10.937], [-9.692, 6.873, 10.937], [-6.542, 9.279, 10.937], [-11.873, 9.966, 10.937], [-8.723, 12.372, 10.937], [2.06, 3.952, 8.984], [-12.964, 11.512, 8.984], [-9.814, 13.918, 8.984], [-0.606, 4.296, 8.984], [-1.09, 1.546, 8.984], [-2.787, 7.388, 8.984], [-3.271, 4.639, 8.984], [-0.121, 7.045, 8.984], [-5.452, 7.732, 8.984], [-5.937, 4.983, 8.984], [-7.633, 10.825, 8.984], [-8.117, 8.076, 8.984], [-4.967, 10.481, 8.984], [-10.298, 11.169, 8.984], [-10.783, 8.42, 8.984], [0.0, 0.0, 7.044], [-11.389, 12.715, 7.044], [-11.873, 9.966, 7.044], [0.969, 5.498, 7.044], [0.485, 2.749, 7.044], [-4.846, 3.436, 7.044], [-1.696, 5.842, 7.044], [-2.181, 3.093, 7.044], [-3.877, 8.935, 7.044], [-4.362, 6.186, 7.044], [-9.692, 6.873, 7.044], [-6.542, 9.279, 7.044], [-7.027, 6.529, 7.044], [-8.723, 12.372, 7.044], [-9.208, 9.622, 7.044]]}}, {"contact_thickness": "6 planes", "contact_strains": [0.0257, -0.0339], "area_A2": 112.42, "weight": 0.5, "values": {"electron_barrier_eV": 0.522, "hole_barrier_eV": 1.502, "work_function_of_slab_underside_eV": 5.173, "vacuum_level_change_on_adding_sheet_eV": -0.014, "rigid_work_of_separation_J_per_m2": 2.354, "spacing_between_outer_planes_A": 1.945}, "largest_force_eV_per_A": 0.033, "structure_from_learned_potential": {"cell_A": [[3.635, 5.155, 0.0], [-14.539, 10.31, 0.0], [0.0, 0.0, 31.873]], "symbols": ["Zr", "Zr", "S", "S", "S", "S", "S", "S", "Zr", "Zr", "S", "S", "S", "S", "S", "S", "Zr", "Zr", "S", "S", "S", "S", "S", "S", "Zr", "Zr", "S", "S", "S", "S", "S", "S", "Zr", "Zr", "S", "S", "S", "S", "S", "S", "Zr", "Zr", "S", "S", "S", "S", "S", "S", "Pd", "Pd", "Pd", "Pd", "Pd", "Pd", "Pd", "Pd", "Pd", "Pd", "Pd", "Pd", "Pd", "Pd", "Pd", "Pd", "Pd", "Pd", "Pd", "Pd", "Pd", "Pd", "Pd", "Pd", "Pd", "Pd", "Pd", "Pd", "Pd", "Pd", "Pd", "Pd", "Pd", "Pd", "Pd", "Pd", "Pd", "Pd", "Pd", "Pd", "Pd", "Pd", "Pd", "Pd", "Pd", "Pd", "Pd", "Pd", "Pd", "Pd", "Pd", "Pd", "Pd", "Pd", "Pd", "Pd", "Pd", "Pd", "Pd", "Pd", "Pd", "Pd", "Pd", "Pd", "Pd", "Pd", "Pd", "Pd", "Pd", "Pd", "Pd", "Pd", "Pd", "Pd", "Pd", "Pd", "Pd", "Pd", "Pd", "Pd", "Pd", "Pd", "Pd", "Pd", "Pd", "Pd", "Pd", "Pd", "Pd", "Pd"], "positions_A": [[-7.519, 14.587, 23.069], [-5.769, 17.258, 20.212], [-7.763, 16.315, 18.746], [-5.674, 15.571, 24.594], [-7.669, 18.645, 19.111], [-5.639, 18.682, 24.716], [-7.46, 17.196, 22.247], [-5.778, 19.812, 21.343], [-3.999, 9.391, 23.014], [-2.119, 11.792, 20.196], [-3.966, 10.532, 18.77], [-2.239, 10.473, 24.626], [-3.785, 13.146, 18.699], [-2.184, 13.527, 24.55], [-3.993, 11.964, 21.981], [-2.128, 14.535, 21.074], [-3.938, 14.563, 22.915], [-2.154, 17.16, 20.037], [-3.992, 15.985, 18.414], [-2.18, 15.597, 24.541], [-4.068, 18.645, 18.786], [-2.052, 18.657, 24.542], [-3.899, 17.164, 21.996], [-2.15, 19.775, 21.064], [-0.359, 9.41, 23.181], [1.559, 11.875, 20.311], [-0.217, 10.364, 18.995], [1.423, 10.485, 24.787], [-0.267, 12.881, 18.757], [1.403, 13.561, 24.692], [-0.344, 11.928, 22.125], [1.502, 14.458, 21.249], [3.37, 4.292, 23.286], [5.143, 6.955, 20.562], [3.364, 5.789, 19.047], [5.269, 5.286, 24.762], [3.348, 8.032, 18.978], [5.179, 8.387, 24.847], [3.296, 6.872, 22.381], [5.126, 9.472, 21.474], [3.316, 9.432, 23.332], [5.124, 12.02, 20.464], [3.402, 10.651, 18.885], [5.171, 10.456, 24.873], [3.416, 13.285, 18.888], [5.061, 13.571, 24.828], [3.288, 11.988, 22.286], [5.196, 14.542, 21.4], [1.007, 5.48, 16.88], [0.505, 2.773, 16.825], [0.01, 0.008, 16.854], [-1.679, 5.807, 16.947], [-2.194, 3.054, 16.952], [-3.886, 9.01, 16.861], [-4.333, 6.169, 16.978], [-4.888, 3.393, 16.837], [-6.549, 9.322, 16.906], [-7.006, 6.582, 16.936], [-8.711, 12.335, 17.02], [-9.239, 9.596, 16.88], [-9.662, 6.893, 16.945], [-11.376, 12.7, 16.954], [-11.895, 9.901, 16.875], [-1.09, 1.546, 14.892], [2.06, 3.952, 14.892], [-12.964, 11.512, 14.892], [-0.121, 7.045, 14.892], [-0.606, 4.296, 14.892], [-5.937, 4.983, 14.892], [-2.787, 7.388, 14.892], [-3.271, 4.639, 14.892], [-4.967, 10.481, 14.892], [-5.452, 7.732, 14.892], [-10.783, 8.42, 14.892], [-7.633, 10.825, 14.892], [-8.117, 8.076, 14.892], [-9.814, 13.918, 14.892], [-10.298, 11.169, 14.892], [0.485, 2.749, 12.91], [0.0, 0.0, 12.91], [-11.389, 12.715, 12.91], [-2.181, 3.093, 12.91], [0.969, 5.498, 12.91], [-4.362, 6.186, 12.91], [-4.846, 3.436, 12.91], [-1.696, 5.842, 12.91], [-7.027, 6.529, 12.91], [-3.877, 8.935, 12.91], [-9.208, 9.622, 12.91], [-9.692, 6.873, 12.91], [-6.542, 9.279, 12.91], [-11.873, 9.966, 12.91], [-8.723, 12.372, 12.91], [2.06, 3.952, 10.932], [-12.964, 11.512, 10.932], [-9.814, 13.918, 10.932], [-0.606, 4.296, 10.932], [-1.09, 1.546, 10.932], [-2.787, 7.388, 10.932], [-3.271, 4.639, 10.932], [-0.121, 7.045, 10.932], [-5.452, 7.732, 10.932], [-5.937, 4.983, 10.932], [-7.633, 10.825, 10.932], [-8.117, 8.076, 10.932], [-4.967, 10.481, 10.932], [-10.298, 11.169, 10.932], [-10.783, 8.42, 10.932], [0.0, 0.0, 8.955], [-11.389, 12.715, 8.955], [-11.873, 9.966, 8.955], [0.969, 5.498, 8.955], [0.485, 2.749, 8.955], [-4.846, 3.436, 8.955], [-1.696, 5.842, 8.955], [-2.181, 3.093, 8.955], [-3.877, 8.935, 8.955], [-4.362, 6.186, 8.955], [-9.692, 6.873, 8.955], [-6.542, 9.279, 8.955], [-7.027, 6.529, 8.955], [-8.723, 12.372, 8.955], [-9.208, 9.622, 8.955], [-12.964, 11.512, 7.0], [-9.814, 13.918, 7.0], [-10.298, 11.169, 7.0], [-1.09, 1.546, 7.0], [2.06, 3.952, 7.0], [-3.271, 4.639, 7.0], [-0.121, 7.045, 7.0], [-0.606, 4.296, 7.0], [-5.937, 4.983, 7.0], [-2.787, 7.388, 7.0], [-8.117, 8.076, 7.0], [-4.967, 10.481, 7.0], [-5.452, 7.732, 7.0], [-10.783, 8.42, 7.0], [-7.633, 10.825, 7.0]]}, "structure_after_dft": {"cell_A": [[3.635, 5.155, 0.0], [-14.539, 10.31, 0.0], [0.0, 0.0, 31.873]], "symbols": ["Zr", "Zr", "S", "S", "S", "S", "S", "S", "Zr", "Zr", "S", "S", "S", "S", "S", "S", "Zr", "Zr", "S", "S", "S", "S", "S", "S", "Zr", "Zr", "S", "S", "S", "S", "S", "S", "Zr", "Zr", "S", "S", "S", "S", "S", "S", "Zr", "Zr", "S", "S", "S", "S", "S", "S", "Pd", "Pd", "Pd", "Pd", "Pd", "Pd", "Pd", "Pd", "Pd", "Pd", "Pd", "Pd", "Pd", "Pd", "Pd", "Pd", "Pd", "Pd", "Pd", "Pd", "Pd", "Pd", "Pd", "Pd", "Pd", "Pd", "Pd", "Pd", "Pd", "Pd", "Pd", "Pd", "Pd", "Pd", "Pd", "Pd", "Pd", "Pd", "Pd", "Pd", "Pd", "Pd", "Pd", "Pd", "Pd", "Pd", "Pd", "Pd", "Pd", "Pd", "Pd", "Pd", "Pd", "Pd", "Pd", "Pd", "Pd", "Pd", "Pd", "Pd", "Pd", "Pd", "Pd", "Pd", "Pd", "Pd", "Pd", "Pd", "Pd", "Pd", "Pd", "Pd", "Pd", "Pd", "Pd", "Pd", "Pd", "Pd", "Pd", "Pd", "Pd", "Pd", "Pd", "Pd", "Pd", "Pd", "Pd", "Pd", "Pd", "Pd"], "positions_A": [[-7.511, 14.61, 23.017], [-5.701, 17.27, 20.146], [-7.732, 16.313, 18.7], [-5.698, 15.62, 24.568], [-7.609, 18.682, 19.062], [-5.65, 18.72, 24.648], [-7.442, 17.216, 22.182], [-5.728, 19.832, 21.253], [-3.978, 9.427, 23.036], [-2.112, 11.849, 20.286], [-3.91, 10.556, 18.789], [-2.201, 10.505, 24.636], [-3.761, 13.098, 18.727], [-2.17, 13.553, 24.56], [-3.999, 11.988, 22.049], [-2.124, 14.556, 21.111], [-3.936, 14.593, 22.938], [-2.139, 17.14, 20.06], [-4.028, 15.965, 18.449], [-2.173, 15.626, 24.562], [-3.931, 18.612, 18.743], [-2.064, 18.701, 24.545], [-3.897, 17.184, 22.015], [-2.114, 19.78, 21.061], [-0.323, 9.446, 23.173], [1.58, 11.95, 20.272], [-0.236, 10.504, 18.986], [1.482, 10.501, 24.763], [-0.288, 13.021, 18.862], [1.44, 13.588, 24.688], [-0.297, 11.982, 22.166], [1.529, 14.51, 21.269], [3.387, 4.316, 23.169], [5.178, 6.996, 20.485], [3.371, 5.835, 19.005], [5.262, 5.328, 24.666], [3.343, 8.098, 18.952], [5.206, 8.405, 24.746], [3.313, 6.903, 22.293], [5.137, 9.513, 21.387], [3.341, 9.462, 23.248], [5.106, 12.065, 20.37], [3.393, 10.676, 18.894], [5.212, 10.478, 24.785], [3.404, 13.438, 18.885], [5.115, 13.581, 24.773], [3.315, 12.029, 22.262], [5.185, 14.592, 21.356], [1.004, 5.496, 16.88], [0.5, 2.765, 16.811], [0.003, -0.013, 16.845], [-1.687, 5.817, 16.956], [-2.197, 3.054, 16.958], [-3.884, 8.999, 16.848], [-4.334, 6.201, 16.891], [-4.896, 3.383, 16.824], [-6.547, 9.32, 16.882], [-7.019, 6.583, 16.888], [-8.726, 12.323, 16.993], [-9.231, 9.6, 16.859], [-9.683, 6.896, 16.984], [-11.387, 12.683, 16.911], [-11.894, 9.881, 16.854], [-1.09, 1.546, 14.875], [2.06, 3.952, 14.875], [-12.964, 11.512, 14.875], [-0.121, 7.045, 14.875], [-0.606, 4.296, 14.875], [-5.937, 4.983, 14.875], [-2.787, 7.388, 14.875], [-3.271, 4.639, 14.875], [-4.967, 10.481, 14.875], [-5.452, 7.732, 14.875], [-10.783, 8.42, 14.875], [-7.633, 10.825, 14.875], [-8.117, 8.076, 14.875], [-9.814, 13.918, 14.875], [-10.298, 11.169, 14.875], [0.485, 2.749, 12.909], [0.0, 0.0, 12.909], [-11.389, 12.715, 12.909], [-2.181, 3.093, 12.909], [0.969, 5.498, 12.909], [-4.362, 6.186, 12.909], [-4.846, 3.436, 12.909], [-1.696, 5.842, 12.909], [-7.027, 6.529, 12.909], [-3.877, 8.935, 12.909], [-9.208, 9.622, 12.909], [-9.692, 6.873, 12.909], [-6.542, 9.279, 12.909], [-11.873, 9.966, 12.909], [-8.723, 12.372, 12.909], [2.06, 3.952, 10.95], [-12.964, 11.512, 10.95], [-9.814, 13.918, 10.95], [-0.606, 4.296, 10.95], [-1.09, 1.546, 10.95], [-2.787, 7.388, 10.95], [-3.271, 4.639, 10.95], [-0.121, 7.045, 10.95], [-5.452, 7.732, 10.95], [-5.937, 4.983, 10.95], [-7.633, 10.825, 10.95], [-8.117, 8.076, 10.95], [-4.967, 10.481, 10.95], [-10.298, 11.169, 10.95], [-10.783, 8.42, 10.95], [0.0, 0.0, 9.0], [-11.389, 12.715, 9.0], [-11.873, 9.966, 9.0], [0.969, 5.498, 9.0], [0.485, 2.749, 9.0], [-4.846, 3.436, 9.0], [-1.696, 5.842, 9.0], [-2.181, 3.093, 9.0], [-3.877, 8.935, 9.0], [-4.362, 6.186, 9.0], [-9.692, 6.873, 9.0], [-6.542, 9.279, 9.0], [-7.027, 6.529, 9.0], [-8.723, 12.372, 9.0], [-9.208, 9.622, 9.0], [-12.964, 11.512, 7.057], [-9.814, 13.918, 7.057], [-10.298, 11.169, 7.057], [-1.09, 1.546, 7.057], [2.06, 3.952, 7.057], [-3.271, 4.639, 7.057], [-0.121, 7.045, 7.057], [-0.606, 4.296, 7.057], [-5.937, 4.983, 7.057], [-2.787, 7.388, 7.057], [-8.117, 8.076, 7.057], [-4.967, 10.481, 7.057], [-5.452, 7.732, 7.057], [-10.783, 8.42, 7.057], [-7.633, 10.825, 7.057]]}}], "notes_on_the_results": {"notes": ["in the first cell, the atoms of the sheet's lowest plane lie from 1.55 to 2.18 Å over the contact's top plane, and the barriers are means over places that differ by up to 0.08 eV", "in the second cell, the atoms of the sheet's lowest plane lie from 1.56 to 2.17 Å over the contact's top plane, and the barriers are means over places that differ by up to 0.08 eV", "a bond in the sheet has changed by over 10%, so the barriers only say where the free sheet's edges would lie"]}, "run_times": ["starting structure from the learned potential PET-MAD, 2 runs (123 to 138 atoms): 106 to 183 s each on 16 vCPUs (AMD EPYC, Intel Xeon).", "r²SCAN+rVV10 relaxation in our DFT code, 2 runs (123 to 138 atoms): 1,355 to 1,724 s each on 60 vCPUs (AMD EPYC, Intel Xeon).", "r²SCAN+rVV10 single point in our DFT code, 2 runs (123 to 138 atoms): 239 to 337 s each on 60 vCPUs (AMD EPYC, Intel Xeon).", "r²SCAN+rVV10 single points on the whole and its two parts in our DFT code, 2 runs (123 to 138 atoms): 186 to 260 s each on 60 vCPUs (AMD EPYC, Intel Xeon)."]}